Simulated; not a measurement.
{"step": "AlI* → Al* + I*", "covered_by": "O*, 10 in the cell, or 10.7 a nm²", "face": "NiAl(110)", "about": "Part of a network of reactions for the thermal atomic layer deposition of NiAl on itself. The slab was cut from the crystal at rev-vdW-DF2's lattice (a = 2.881 Å), and is 6.2 Å thick, with its lowest 50% of atoms held and Al and Ni outermost. In rev-vdW-DF2 it had the lowest surface energy of 8 endings of 5 low-index faces that aren't polar, each in its smallest cell, at chemical potentials midway between those of the film's equilibria with its two neighbouring solids. In rev-vdW-DF2's tests of this slab with Cl, CO and an adatom, a finer k-mesh than the energies' moved an energy of adsorption by up to 0.02 eV (1.2%), a wider cell (where the site was the same) by 0.01 eV (1.1%), and more held layers by 0.04 eV (2.9%), where the percentages are of those energies' mean size.", "method": "Plane-wave PAW DFT in our DFT code. rev-vdW-DF2 made the structures and vibrations, from starts that learned potentials proposed, and r²SCAN+rVV10, optB88-vdW and RPBE are single points on those structures. optB88-vdW is close kin to rev-vdW-DF2, so their agreement shows little. RPBE has no dispersion, so it binds large fragments too weakly, to the slab and to each other. A star marks what is adsorbed. Energies are electronic, with no zero-point energy unless they say so. PET-MAD ran with D3 dispersion. The slab is Al32Ni32, with its lowest 32 atoms held, in a cell of 0.94 nm² by 25 Å, with a dipole correction. Its k-mesh is 2×2 shifted for structures and 3×3 for energies, which are extrapolated from a Gaussian smearing of 0.2 eV. Each energy had a search for lower electronic states. rev-vdW-DF2's also tested for a magnet, and the other methods have spin only where it found one. In a bond or a structure the slab's atoms are marked (s) and the layer's (l), and z is from the slab's highest atom under the layer alone. Atoms count as bonded within 1.22 times the sum of their covalent radii plus 0.1 Å, and hollows of different stacking aren't told apart. Wavenumbers are with the slab held still, so by the reduced mass the stretch of a bond to one of its atoms is too low, by up to about half where that atom is much the lighter. The layer is held still too, so the stretch of a heavy atom's bond to one of its light atoms can be several times too low. The layer's copies are spectators, and whatever the equation names is added to them. Every structure has that same count, which stay whole on the slab but are arranged anew, and its energy is taken against the layer alone, as its own search arranged it, which needn't be the lowest way. What is added can squeeze the spectators into the rest of a small cell, which can cost more than on a wide face at this coverage. Only a metal atom that is added, bare or in a complex, may bond to spectators, and not if one of its ligands is their like. Any other bond to one counts as another species, and so as another step. Whether such a layer would form, or last at a process's temperature, isn't tested here. Each reactant and product is at its lowest found, in a cell of its own with the whole layer.", "the_layer_alone_in_rev-vdW-DF2": {"copies_by_their_bonds": {"O to 2 Al and 1 Ni": 8, "O to 2 Al": 2}, "it_rebuilds_the_face": "It moves atoms of the slab by up to about 1.0 Å."}, "search": "The learned potential PET-MAD began 18 scans and 40 guesses with the bonds half made, tried tops in 64 further arrangements of the spectators, and refined the lowest.", "known_errors": ["Against 15 barriers of small molecules on Ru, Rh, Ir and NiAl, derived from measurements (three are those of functionals that match molecular beams, one of them RPBE), the mean absolute error was 0.41 eV (46% of the mean size) in rev-vdW-DF2, 0.50 (55%) in r²SCAN+rVV10, 0.35 (39%) in optB88-vdW and 0.16 (18%) in RPBE. On average rev-vdW-DF2 put the 7 from the gas 0.56 eV (77%) too low, the 5 splittings on the surface 0.29 eV (31%) too low and the 3 recombinations 0.28 eV (22%) too high. In rev-vdW-DF2, 29 differences between them of over 0.2 eV (0.87 on average) were 58% off, and 86% had the right sign. So rev-vdW-DF2 missed our pass mark (0.2 eV and 25%, with differences under 50% off and 85% right in sign). RPBE met it. Trends between faces are barely tested. No measured case had a halogen, a precursor or a large ligand, or was on Mo or a silicide.", "In all 26 whole reactions that were checked against tabulated enthalpies (of metal halides, carbonyls and RuO₄), all four methods put the way from the gaseous precursor to the film too far uphill, by a mean 1.6 to 1.9 eV a molecule (47% to 57% of the mean size). Their spread doesn't show this error, and how it's shared among the steps is unknown.", "That check is of clean faces. Among spectators only two values were checked, water's binding among O on Ru and CO's barrier to burning among O on Rh (with 0.44 of a layer, against the measured 0.5), and the mean absolute error was 0.18 eV (20% of the mean size) in rev-vdW-DF2, 0.33 (37%) in r²SCAN+rVV10, 0.18 (21%) in optB88-vdW and 0.27 (30%) in RPBE. These are too few for a pass.", "A lower arrangement may exist. A fragment that is no step's reactant has seldom had such a start.", "Of 161 random states and tops on covered faces, a search twice as long from another seed found one lower by over 0.1 eV for 29 (18%), by 1.12 eV at most, and only a higher one for 25. It found one for 1 of the 2 that had none.", "In 14 random cases with no spin in the narrower cells, VASP's r²SCAN+rVV10 gave the saddles' heights over their two ends within 0.008 eV of this program's on average (1.0% of their mean size), and 0.04 eV at worst."], "outcome": "Its barrier is unknown, which doesn't show that the step is slow. At the top that was found, a spectator had reacted or been pushed off, or an atom of the slab had left its site. That may mean that the layer leaves it no room or reacts with it, or only that the search failed.", "reaction_energy_eV": {"covered": {"rev-vdW-DF2": 0.84, "r²SCAN+rVV10": 0.48, "optB88-vdW": 1.19, "RPBE": 1.48, "range": "1.00 eV, 100% of their mean size (0.71 eV without RPBE)", "signs": "agree"}, "clean": {"rev-vdW-DF2": 0.5, "r²SCAN+rVV10": 0.57, "optB88-vdW": 0.56, "RPBE": 0.87}}, "notes_on_the_results": {"doubts": ["AlI*, with the layer, moves an atom of the slab by about 1.05 Å, so it doesn't simply lie on the face as that was cut.", "I*, with the layer, moves an atom of the slab by about 1.22 Å, so it doesn't simply lie on the face as that was cut."]}, "run_times": ["a search for a fragment's layers with the learned potential PET-MAD (80 atoms): 1,300 s on 16 vCPUs (AMD EPYC).", "anneals by molecular dynamics, and relaxations with a learned potential, and not DFT (74 atoms): 142 s on one shared H100.", "relaxations with a learned potential, and not DFT (74 atoms): 2 s on one shared H100.", "rev-vdW-DF2 relaxation of a slab in our DFT code, 4 runs (74 atoms): 39 to 51 s each on 16 vCPUs (AMD EPYC).", "rev-vdW-DF2 single point on a slab in our DFT code, with a search for lower electronic states, 3 runs (74 to 76 atoms): 23 to 158 s each on 16 vCPUs (AMD EPYC, Intel Xeon).", "a search for a fragment's poses with the learned potential PET-MAD (66 atoms): 98 s on 16 vCPUs (AMD EPYC).", "a search for a step's saddles with the learned potential PET-MAD, 2 runs (66 to 76 atoms): 559 to 1,407 s each on 16 vCPUs (AMD EPYC).", "a search for a fragment's poses among spectators with the learned potential PET-MAD (76 atoms): 218 s on 16 vCPUs (Intel Xeon).", "rev-vdW-DF2 search for a saddle and its ends in our DFT code, with the learned potential PET-MAD choosing the steps (76 atoms): 389 s on 16 vCPUs (AMD EPYC).", "r²SCAN+rVV10 single point on a slab in our DFT code, with a search for lower electronic states, 2 runs (74 to 76 atoms): 91 to 235 s each on 16 vCPUs (AMD EPYC, Intel Xeon).", "optB88-vdW single point on a slab in our DFT code, with a search for lower electronic states, 2 runs (74 to 76 atoms): 22 to 83 s each on 16 vCPUs (AMD EPYC, Intel Xeon).", "RPBE single point on a slab in our DFT code, with a search for lower electronic states, 2 runs (74 to 76 atoms): 21 to 39 s each on 16 vCPUs (AMD EPYC, Intel Xeon).", "rev-vdW-DF2 force constants of an adsorbate by finite differences in our DFT code (76 atoms): 399 s on 16 vCPUs (Intel Xeon)."]}